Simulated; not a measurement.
{"step": "CCHCHCC* → CHCHCC* + C*", "face": "RuAl(110)", "about": "Part of a network of reactions for the thermal atomic layer deposition of RuAl on itself. The slab was cut from the crystal at rev-vdW-DF2's lattice (a = 2.993 Å), and is 6.3 Å thick, with its lowest 50% of atoms held and Al and Ru outermost. In rev-vdW-DF2 its surface energy is 42% above that of the lowest face that was tried, (100), at chemical potentials midway between those of the film's equilibria with its two neighbouring solids. In rev-vdW-DF2's tests of this slab with Cl, CO and an adatom, a finer k-mesh than the energies' moved an energy of adsorption by up to 0.007 eV (0.4%), a wider cell (where the site was the same) by 0.01 eV (0.6%), and more held layers by 0.05 eV (2.7%), where the percentages are of those energies' mean size. The clean slab has no moment in rev-vdW-DF2, but r²SCAN+rVV10 has a magnetic state that is 1 meV an atom lower, which isn't used.", "method": "Plane-wave PAW DFT in our DFT code. rev-vdW-DF2 made the structures and vibrations, from starts that learned potentials proposed, and r²SCAN+rVV10, optB88-vdW and RPBE are single points on those structures. optB88-vdW is close kin to rev-vdW-DF2, so their agreement shows little, and RPBE has no dispersion, so it binds large fragments too weakly. A star marks what is adsorbed. Each fragment is alone in its cell on a clean face, where a film that grows is crowded and rough. Energies are electronic, with no zero-point energy unless they say so. The slab is Al32Ru32, with its lowest 32 atoms held, in a cell of 1.01 nm² by 22.5 Å, with a dipole correction. Its k-mesh is 2×2 shifted for structures and 3×3 for energies, which are extrapolated from a Gaussian smearing of 0.2 eV. Each energy had a search for lower electronic states. rev-vdW-DF2's also tested for a magnet, and the other methods have spin only where it found one. Wavenumbers are with the slab held still, so by the reduced mass the stretch of a bond to one of its atoms is too low, by up to about half where that atom is much the lighter. Reactants and products are each at their lowest found, and apart, from runs that aren't among those timed here. Atoms count as bonded within 1.22 times the sum of their covalent radii plus 0.1 Å, and hollows of different stacking aren't told apart.", "search": "The learned potential PET-MAD began 18 scans and 40 guesses with the bonds half made, and refined the lowest, which it also tried at 24 other places. Another learned potential climbed from 32 copies of the lowest tops. DFT tried 1 of the lowest paths, and a lower one may exist. Moves between sites and conformers are taken to be faster than the step. One calculator jumped between all these structures, which is the likely cause of any warning on its trajectory's energy.", "known_errors": ["Against 15 barriers of small molecules on Ru, Rh, Ir and NiAl, derived from measurements (three are those of functionals that match molecular beams, one of them RPBE), the mean absolute error was 0.41 eV (46% of the mean size) in rev-vdW-DF2, 0.50 (55%) in r²SCAN+rVV10, 0.35 (39%) in optB88-vdW and 0.16 (18%) in RPBE. On average rev-vdW-DF2 put the 7 from the gas 0.56 eV (77%) too low, the 5 splittings on the surface 0.29 eV (31%) too low and the 3 recombinations 0.28 eV (22%) too high. In rev-vdW-DF2, 29 differences between them of over 0.2 eV (0.87 on average) were 58% off, and 86% had the right sign. So rev-vdW-DF2 missed our pass mark (0.2 eV and 25%, with differences under 50% off and 85% right in sign). RPBE met it. Trends between faces are barely tested. No measured case had a halogen, a precursor or a large ligand, or was on Mo or a silicide.", "A random 162 steps were searched again on PET-MAD alone, about three times as hard and from another seed. In rev-vdW-DF2 its top was over 0.1 eV lower (about 14% of a typical barrier) in 24, and that much higher in 11. Only 10 of the lower ones were converged saddles that lead to the products, and those were at most 0.5 eV lower.", "As a test of the program alone, VASP made r²SCAN+rVV10 single points on the same structures for 1099 steps of smaller fragments without spin. Its barriers differed from our DFT code's by a mean 0.004 eV (0.6% of their mean size), and by at most 0.03."], "outcome": "The top is a saddle that was converged on DFT's forces, with a negative curvature along its mode. DFT relaxations from its two sides gave the structures before and after it. Those could stop at 0.05 eV/Å, so either may be a shelf and no true minimum.", "top_above_the_reactants_eV": {"rev-vdW-DF2": 1.41, "r²SCAN+rVV10": 1.41, "optB88-vdW": 1.45, "RPBE": 1.39, "range": "0.06 eV, 4% of their mean size (0.04 eV without RPBE)"}, "reaction_energy_eV": {"rev-vdW-DF2": 0.17, "r²SCAN+rVV10": -0.02, "optB88-vdW": 0.26, "RPBE": 0.2, "range": "0.28 eV, 172% of their mean size (0.28 eV without RPBE)", "signs": "too near zero to tell"}, "rates": {"about": "By transition-state theory, at kT/h over the highest in free energy of the top and the two sides, with no tunnelling, diffusion or count of equivalent paths. Where two fragments meet, a constant is per site, and is to be multiplied by both coverages. The adsorbate's atoms vibrate harmonically on a rigid slab, with imaginary modes and those under 50 cm⁻¹ raised to that, which understates the entropy of what is loosely bound.", "°C": [200, 300, 400], "forward": {"rev-vdW-DF2_zero_point_change_to_the_top_eV": -0.07, "rev-vdW-DF2_prefactor_over_the_top_at_300_°C_per_s": "1.5e+13", "log10_rate_constant_per_s": {"rev-vdW-DF2": [-1.2, 1.4, 3.2], "r²SCAN+rVV10": [-1.2, 1.4, 3.2], "optB88-vdW": [-1.6, 1.0, 2.9], "RPBE": [-0.9, 1.6, 3.4], "range": [0.7, 0.6, 0.5], "range_without_RPBE": [0.4, 0.4, 0.3]}}, "backward": {"rev-vdW-DF2_zero_point_change_to_the_top_eV": -0.02, "rev-vdW-DF2_prefactor_over_the_top_at_300_°C_per_s": "7.1e+12", "log10_rate_constant_per_s": {"rev-vdW-DF2": [-0.3, 2.1, 3.7], "r²SCAN+rVV10": [-2.2, 0.4, 2.3], "optB88-vdW": [0.3, 2.5, 4.1], "RPBE": [0.4, 2.6, 4.1], "range": [2.6, 2.2, 1.8], "range_without_RPBE": [2.5, 2.1, 1.8]}}}, "in_rev-vdW-DF2": {"apart": {"CCHCHCC*": "C to 1 Al and 2 Ru (×3)", "C*": "C to 2 Al and 2 Ru", "CHCHCC*": "C to 2 Al and 1 Ru (×2); C to 1 Ru; C to 1 Al and 2 Ru"}, "along_the_path": {"before": {"eV_against_the_top_on_the_structures_mesh": -1.3, "parting_C5–C7_Å": 1.42, "bonded": "C to 1 Al and 2 Ru (×2); C to 1 Al and 1 Ru; C to 1 Ru (×2)"}, "top": {"eV_against_the_top_on_the_structures_mesh": 0.0, "parting_C5–C7_Å": 2.06, "bonded": "C to 1 Al and 2 Ru (×2); C to 1 Al and 1 Ru; C to 1 Ru"}, "after": {"eV_against_the_top_on_the_structures_mesh": -0.53, "parting_C5–C7_Å": 3.07, "bonded": "C to 1 Al and 2 Ru (×2); C to 1 Al and 1 Ru (×2)"}}, "at_the_top": {"bonds_to_the_slab_Å": {"C1–Ru(s)": [1.94, 2.19], "C1–Al(s)": [2.18], "C2–Ru(s)": [2.21], "C2–Al(s)": [2.25], "C5–Ru(s)": [2.13], "C7–Ru(s)": [1.84, 1.92], "C7–Al(s)": [2.36]}, "own_bonds_Å": {"C1–C2": 1.32, "C2–C3": 1.43, "C3–H4": 1.1, "C3–C5": 1.37, "C5–H6": 1.09}, "bader_charge_e": -1.83, "bader_charges_e": {"C1": -0.56, "C2": -0.48, "C3": 0.02, "H4": 0.06, "C5": -0.19, "H6": 0.05, "C7": -0.73}, "work_function_eV": {"clean": 4.91, "with_it": 4.75}, "d_band_centre_of_the_bonded_atoms_when_clean_eV": -0.83, "largest_move_of_a_slab_atom_Å": 0.14, "wavenumbers_cm-1": "304i 144 210 260 293 308 367 409 454 539 565 644 707 888 925 1114 1235 1405 1619 3016 3061", "structure_Å": "C1 0.00 0.00 1.34; C2 0.00 -1.25 1.76; C3 0.56 -2.26 2.61; H4 0.30 -2.24 3.67; C5 1.41 -3.22 2.12; H6 1.83 -3.93 2.84; C7 3.06 -2.39 1.21; Al(s) 1.25 -1.06 -0.10; Ru(s) 0.28 1.43 0.06; Ru(s) -1.40 -1.09 0.06; Ru(s) 2.02 -3.55 0.10; Al(s) 4.70 -3.61 0.03; Ru(s) 3.78 -1.13 0.07"}}, "run_times": ["a search for a fragment's poses with the learned potential PET-MAD (71 atoms): 333 s on 16 vCPUs (Intel Xeon).", "a search for a step's saddles with the learned potential PET-MAD (71 atoms): 851 s on 16 vCPUs (AMD EPYC).", "rev-vdW-DF2 search for a saddle and its ends in our DFT code, with the learned potential PET-MAD choosing the steps (71 atoms): 349 s on 16 vCPUs (AMD EPYC).", "rev-vdW-DF2 relaxation of a slab in our DFT code (64 atoms): 22 s on 16 vCPUs (AMD EPYC).", "rev-vdW-DF2 single point on a slab in our DFT code, with a search for lower electronic states, 3 runs (64 to 71 atoms): 40 to 566 s each on 16 vCPUs (Intel Xeon).", "r²SCAN+rVV10 single point on a slab in our DFT code, with a search for lower electronic states, 2 runs (64 to 71 atoms): 60 to 94 s each on 16 vCPUs (AMD EPYC).", "optB88-vdW single point on a slab in our DFT code, with a search for lower electronic states, 2 runs (64 to 71 atoms): 29 to 61 s each on 16 vCPUs (AMD EPYC, Intel Xeon).", "RPBE single point on a slab in our DFT code, with a search for lower electronic states, 2 runs (64 to 71 atoms): 22 to 89 s each on 16 vCPUs (Intel Xeon).", "searches for saddles and their ends with a learned potential, and not DFT (71 atoms): 18 s on one shared H100.", "rev-vdW-DF2 force constants of an adsorbate by finite differences in our DFT code, 2 runs (71 atoms): 371 to 525 s each on 16 vCPUs (Intel Xeon)."]}